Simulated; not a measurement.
{"formula": "Cs4La3ErS8", "space_group": "R-3m", "property": "relaxed structure and formation energy", "method": {"name": "r²SCAN+rVV10", "program": "our DFT code"}, "notes": ["A learned potential took the relaxation's first steps, and DFT finished it. No distortion of lower symmetry was looked for, except any that an order of spins or orbitals brings, so the crystal may be unstable against one.", "The hull is built from a list of measured and predicted phases of these elements, in the same method. Most of those were relaxed by a learned potential and then loosely by DFT, which in a few left the potential's cell as it was.", "A label such as Cs1 counts that element's sites, in the structure's order.", "The formation energy is relative to bcc Cs, double hcp La, hcp Er (taken without spin, though weak 5d moments would lower that metal by about 20 meV per atom in r²SCAN with 4f frozen) and orthorhombic S₈.", "Our list of phases has no other structure of this formula, so none was compared.", "Er is calculated as trivalent, with its 4f electrons held in the core, so their moment and levels are left out. Its PAW file is pslibrary's, regenerated with an added f projector that was set by agreement with VASP.", "Holding 4f in the core leaves false steps in formation energy from one lanthanide to the next. The energy above the hull mostly cancels these steps. A frozen 4f shell overstates the lanthanides' contraction. In our r²SCAN tests against measured cells, insulators' volumes were typically 2% too large with Pr or Nd and 1 to 2% too small with Dy to Tm, against 0.5% too large with Y, La or Lu.", "The gap in r²SCAN+rVV10 is usually too narrow, but the 4f levels that are left out, above all Pr's and Tb's, can really lie inside a wide gap, and make the real one narrower still."], "caution": "Some of these results are doubtful; see the notes after them.", "values": {"formation_energy_eV_per_atom": -2.178, "energy_above_hull_meV_per_atom": 13, "band_gap_eV": 2.63, "density_g_per_cm3": 4.56, "volume_Å3_per_atom": 31.2, "magnetic_order_without_4f_moments": "none", "dimensions_of_bonding": 3, "is_polar": false, "nearest_neighbours_Å": {"Er–S": 2.78, "La–S": 2.89, "Cs–S": 3.48}, "neighbours": {"Cs1": "6 S at 3.59 Å [CsS₆ octahedron, angles 76 to 104°]", "Cs2": "6 S at 3.48 Å", "La": "6 S (2 at 2.89 and 4 at 2.91 Å) [LaS₆ octahedron, angles 81 to 99°]", "Er": "6 S at 2.78 Å [ErS₆ octahedron, angles 86 to 94°]", "S1": "3 La at 2.89 Å and 3 Cs at 3.48 Å", "S2": "1 Er at 2.78 Å, 2 La at 2.91 Å and 3 Cs (2 at 3.48 and 1 at 3.59 Å)"}, "lowest_mixture_of_other_formulas": [{"formula": "CsLaS2", "space_group": "P6_3/mmc", "share_of_atoms": 0.75, "formation_energy_eV_per_atom": -2.196, "structure_is_by_analogy": true}, {"formula": "CsErS2", "space_group": "P6_3/mmc", "share_of_atoms": 0.25, "formation_energy_eV_per_atom": -2.178, "structure_is_by_analogy": true}], "energy_above_that_mixture_meV_per_atom": 13}, "structure": {"cell": {"a": 8.47, "c": 24.106}, "sites": [["Cs", "3a", 0, 0, 0], ["Cs", "9e", 0.5, 0, 0], ["La", "9d", 0.5, 0, 0.5], ["Er", "3b", 0, 0, 0.5], ["S", "6c", 0, 0, 0.2304], ["S", "18h", 0.1597, 0.8403, 0.5619]], "relaxed_in": "r²SCAN+rVV10", "before_relaxation": {"source": "a calculated one from the Alexandria database", "space_group": "R-3m", "cell": {"a": 8.563, "c": 24.219}, "sites": [["Cs", "3a", 0, 0, 0], ["Cs", "9e", 0.5, 0, 0], ["La", "9d", 0.5, 0, 0.5], ["Er", "3b", 0, 0, 0.5], ["S", "6c", 0, 0, 0.2294], ["S", "18h", 0.1603, 0.8397, 0.5612]]}}, "notes_on_the_results": {"notes": ["Through its 6 S, La shares edges with 4 La and 2 Er. Through its 6 S, Er shares edges with 6 La. That count leaves out Cs.", "No moments survive from a start with parallel spins.", "Whether the band gap is direct is left open, since the calculated cell is nearly 4 copies of a smaller one, whose bands it folds together."], "on_the_method": {"known_error": "On compounds with a large volume per atom in our tests, it missed measured formation enthalpies by 0.06 eV per atom and volumes by 1.7% on average. Its competing phases and elements may have used any of our builds. Put on one zero, their energies agreed within 0.13 meV per atom in nine of ten, but about one magnetic run in fifty ended in another state."}}, "run_times": {"relaxation_and_ground_state": ["The learned potential PET-OMat, first guess at the structure, which DFT may not use (16 atoms): 9 s on 4 vCPUs (Intel Xeon).", "Our DFT code, r²SCAN+rVV10 single point (16 atoms, 25 k-points, spin-polarised): 28 s on 4 vCPUs (Intel Xeon).", "Our DFT code, r²SCAN+rVV10 single point (16 atoms, 108 k-points): 12 s on 16 vCPUs (Intel Xeon).", "Our DFT code, r²SCAN+rVV10 relaxation (16 atoms, 25 k-points, 4 steps): 11 s on 16 vCPUs (Intel Xeon).", "Our DFT code, r²SCAN+rVV10 single point with band energies (16 atoms, 25 k-points, bands at 28 k-points): 15 s on 16 vCPUs (Intel Xeon).", "Our DFT code, r²SCAN+rVV10 single point with band energies (16 atoms, 25 k-points, bands at 3 k-points): 21 s on 4 vCPUs (Intel Xeon).", "Together these used 14 vCPU-minutes."]}}